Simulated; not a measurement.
{"formula": "EuH2", "space_group": "Pnma", "property": "electronic permittivity and Born charges", "method": {"name": "HSE06 perturbation theory, with the ions held, on the structure from r²SCAN, in its magnetic order", "program": "dft", "known_error": "In our tests of HSE06 on 15 magnetic insulators, beside four in which it gave no value or didn't finish, the electronic permittivity was typically 6% from the measured one, and no crystal's mean error was much over 10%, except in two compounds of Eu, whose values were 20 and 51% too high."}, "notes": ["The indices and the reflectance, at normal incidence, hold well below the gap and above the vibrations, and the polarisability is by Clausius and Mossotti's relation. A single permittivity is a mean over directions, and the single index and the reflectance follow from the mean electronic permittivity. The principal indices are listed lowest first, and the birefringence is their spread.", "Tensors have x along a and y in the plane of a and b, and a Born tensor is that of the atom at its site's listed position, with a row for each direction of the field. An element's sites are numbered in the structure's order.", "The structure's stability wasn't tested in HSE06.", "The remaining notes are on the crystal's structure and ground state.", "r²SCAN can make the volume of a compound of divalent Eu 5% too small.", "r²SCAN puts europium's filled 4f states too high, so the real gap may be much wider than r²SCAN's.", "r²SCAN can choose the wrong magnetic order, or give one to a crystal that really has none."], "caution": "Some of these results are doubtful; see the notes after them.", "structure": {"cell": {"a": 6.109, "b": 3.709, "c": 7.076}, "sites": [["Eu", "4c", 0.2418, 0.25, 0.115], ["H", "4c", 0.3568, 0.25, 0.4309], ["H", "4c", 0.4687, 0.25, 0.82]], "relaxed_in": "r²SCAN", "starting_structure": "a measured one, of the deuterated compound, from the Crystallography Open Database"}, "values": {"electronic_permittivity": 5.3, "refractive_index": 2.3, "principal_refractive_indices": [2.257, 2.303, 2.348], "birefringence": 0.091, "reflectance_below_the_gap": 0.156, "electronic_polarisability_Å3_per_formula_unit": 5.64, "electronic_permittivity_tensor": [[5.3, 0, 0], [0, 5.1, 0], [0, 0, 5.51]], "born_charges_e": [{"site": "Eu", "mean": 1.93, "tensor": [[1.91, 0, 0.03], [0, 1.86, 0], [0.15, 0, 2.02]]}, {"site": "H1", "mean": -0.94, "tensor": [[-0.96, 0, 0.06], [0, -0.84, 0], [0.06, 0, -1.01]]}, {"site": "H2", "mean": -0.99, "tensor": [[-0.95, 0, -0.02], [0, -1.01, 0], [-0.06, 0, -1.01]]}]}, "ground_state": {"method": "r²SCAN", "program": "dft", "energy_above_hull_meV_per_atom": 0, "magnetic_order": "ferromagnetic"}, "notes_on_the_results": {"notes": ["Where the gap without exact exchange is narrow or closed, as it is here, HSE06's electronic permittivity can be far off.", "The remaining notes are on the crystal's structure and ground state.", "Its volume ends 6% smaller than in the measured structure from which it began, which is beyond the usual error.", "Learned potentials relaxed some other structures of this formula and put them higher, and DFT didn't calculate them, so one may still be lower."]}, "run_times": {"this_property": ["HSE06 single point (12 atoms, 54 k-points, spin-polarised): 28 s on 16 vCPUs (AMD EPYC).", "HSE06 DFPT permittivity and Born charges with their ground state (12 atoms, 54 k-points, further k-points of its own for the field's response, spin-polarised): 2.4 min on 32 vCPUs (AMD EPYC).", "Together these used 84 vCPU-minutes."]}}